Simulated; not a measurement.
{"formula": "Nd2Ni12P7", "space_group": "P-6", "property": "plasma frequency and Fermi velocity", "method": {"name": "r²SCAN", "program": "Our DFT code and BoltzTraP2 26.3.1", "known_error": "In our tests on 28 metals, its plasma frequencies missed the measured ones by 13% in the median and were mostly too high, most of all in the magnets Fe and FeSn, at 1.7 and 2.6 times the measured."}, "notes": ["BoltzTraP2 interpolated the bands from 234 irreducible k-points. The sums over the Fermi surface are at 300 K, without spin–orbit coupling. The plasma frequency is Drude's, unscreened. All electrons are taken to have one mean free path λ, which isn't calculated. Correlations that make electrons heavier are left out.", "The remaining notes are on the crystal's structure and ground state.", "Nd is calculated as trivalent, with its 4f electrons held in the core, so their moment and levels are left out. Its PAW file is pslibrary's, regenerated with an added f projector that was set by agreement with VASP."], "structure": {"cell": {"a": 9.035, "c": 3.732}, "sites": [["Nd", "1a", 0, 0, 0], ["Nd", "1d", "1/3", "2/3", 0.5], ["Ni", "3j", 0.097, 0.3933, 0], ["Ni", "3j", 0.3952, 0.2104, 0], ["Ni", "3k", 0.0453, 0.7601, 0.5], ["Ni", "3k", 0.5508, 0.1251, 0.5], ["P", "1e", "2/3", "1/3", 0], ["P", "3j", 0.0702, 0.6317, 0], ["P", "3k", 0.2689, 0.0371, 0.5]], "relaxed_in": "r²SCAN", "starting_structure": "a calculated one from the Materials Project"}, "values": {"plasma_frequency_eV": 2.03, "rms_fermi_velocity_1e5_m_per_s": 2.13, "resistivity_times_mean_free_path_1e-16_ohm_m2": 28.4, "lowest_plasma_frequency_eV": 1.36, "highest_plasma_frequency_eV": 2.94, "resistivity_times_mean_free_path_along_best_axis_1e-16_ohm_m2": 14.3, "resistivity_times_mean_free_path_along_worst_axis_1e-16_ohm_m2": 56.3}, "ground_state": {"method": "r²SCAN", "program": "our DFT code", "energy_above_hull_meV_per_atom": 24, "magnetic_order_without_4f_moments": "none"}, "notes_on_the_results": {"notes": ["The plasma frequency is 1.36 eV in the ab plane and 2.94 along c, with a root mean square of 2.03. On their own k-mesh, these sums have 0.43 states per eV and atom at the Fermi level.", "The resistivity times λ is 56.3 × 10⁻¹⁶ Ω m² in the ab plane and 14.3 along c, with a harmonic mean of 28.4."]}, "run_times": {"this_property": ["Our DFT code, r²SCAN single point with band energies, 5 runs (21 atoms, 275 k-points): from 21 s (bands at 35 k-points) to 89 s (bands at 320 k-points) on 16 vCPUs (AMD EPYC), summing to 4.4 min.", "BoltzTraP2, band interpolation and Boltzmann transport, 3 runs (21 atoms, 8 bands): from 3 s (35 irreducible k-points) to 4 s (120 irreducible k-points) on 4 vCPUs (AMD EPYC), summing to 10 s.", "Together these used 71 vCPU-minutes."]}}